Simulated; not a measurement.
{"formula": "Cu2MnV3(PO4)6", "space_group": "P1", "property": "magnetic moments under pressure", "method": {"name": "r²SCAN+U (U = 1.7 eV on Mn and 1 eV on V), from cells of slightly less and more volume with the shape and atoms relaxed, at 0 K", "program": "dft", "known_error": "In our tests of r²SCAN on three strongly magnetic metals, the net moment's fall with pressure was within 12% of the measured one in two of them, but three times too small in YFe₂, and in 29 crystals whose d ln m/d ln V was 1 or more, another meta-GGA found no magnetic order in half, and typically differed by a factor of two in the rest."}, "notes": ["The remaining notes are on the crystal's structure and ground state.", "r²SCAN binds monovalent Cu in oxides too weakly against divalent Cu and the metal, by about 0.1 eV for each Cu atom in our test against measurement. So it makes Cu₂O unstable against CuO and Cu, though the real one is stable.", "r²SCAN+U can choose the wrong magnetic order, or give one to a crystal that really has none.", "With a U, an order of the d orbitals can distort a crystal far more than it really does."], "caution": "The crystal's structure or ground state is in some doubt; see the notes after the results.", "values": {"log_moment_slope_with_log_volume": -0.21, "hydrostatic_bulk_modulus_GPa": 130}, "structure": {"cell": {"a": 8.279, "b": 8.381, "c": 8.492, "alpha": 118.15, "beta": 91.58, "gamma": 118.88}, "sites": [["Cu", "1a", 0, 0, 0], ["Cu", "1a", 0.4953, 0.9894, 0.492], ["Mn", "1a", 0.3598, 0.2814, 0.6411], ["V", "1a", 0.1391, 0.7085, 0.8537], ["V", "1a", 0.6401, 0.7093, 0.3538], ["V", "1a", 0.8564, 0.2805, 0.1359], ["P", "1a", 0.0412, 0.7789, 0.241], ["P", "1a", 0.2501, 0.5012, 0.4611], ["P", "1a", 0.4491, 0.2072, 0.9605], ["P", "1a", 0.5492, 0.7874, 0.0356], ["P", "1a", 0.7457, 0.4825, 0.5303], ["P", "1a", 0.9549, 0.1996, 0.7419], ["O", "1a", 0.0536, 0.815, 0.0775], ["O", "1a", 0.0884, 0.3373, 0.2666], ["O", "1a", 0.1134, 0.1704, 0.6825], ["O", "1a", 0.1933, 0.6238, 0.6217], ["O", "1a", 0.2363, 0.9362, 0.3998], ["O", "1a", 0.249, 0.0222, 0.9381], ["O", "1a", 0.3055, 0.3669, 0.4901], ["O", "1a", 0.379, 0.8079, 0.9953], ["O", "1a", 0.4175, 0.6803, 0.4434], ["O", "1a", 0.4439, 0.1872, 0.771], ["O", "1a", 0.4907, 0.424, 0.1225], ["O", "1a", 0.5229, 0.5835, 0.8796], ["O", "1a", 0.5581, 0.8087, 0.2268], ["O", "1a", 0.5814, 0.2998, 0.5429], ["O", "1a", 0.6072, 0.1724, 0.9987], ["O", "1a", 0.6848, 0.6135, 0.4976], ["O", "1a", 0.7484, 0.982, 0.0676], ["O", "1a", 0.7561, 0.0231, 0.5771], ["O", "1a", 0.8114, 0.3744, 0.3714], ["O", "1a", 0.8808, 0.8053, 0.3072], ["O", "1a", 0.9107, 0.655, 0.7229], ["O", "1a", 0.9345, 0.168, 0.9084], ["O", "1a", 0.9846, 0.5456, 0.1629], ["O", "1a", 0.9974, 0.4233, 0.8034]], "relaxed_in": "r²SCAN+U (U = 1.7 eV on Mn and 1 eV on V)", "starting_structure": "a calculated one from the Materials Project"}, "ground_state": {"method": "r²SCAN+U", "program": "dft", "energy_above_hull_meV_per_atom": 39, "magnetic_order": "ferrimagnetic", "kind_of_order_is_decided_in_this_method": false}, "notes_on_the_results": {"notes": ["With 2% less and more volume (steps of 0.02 in ln V), and the shape and atoms relaxed, in the same magnetic order, the pressure changes by +2.74 and −2.46 GPa, which is a bulk modulus of 130 GPa. Each 1% of volume changes a by 0.23%, b by 0.49% and c by 0.28%, and the angles too.", "The integral of the spin density's size, which is 0.26 μB per atom, changes by +0.48% when squeezed and by −0.36% when stretched, so d ln m/d ln V is −0.21. The net moment doesn't change.", "The remaining notes are on the crystal's structure and ground state.", "The crystal's relaxation began in space group R3 with 36 atoms in the primitive cell, and didn't keep that symmetry.", "The magnetic order is undecided, since the lowest states are too close to rank with confidence.", "The ground state's Fermi level lies about 0.1 eV above a gap of about 0.5 eV, with 1 electron between them for every 36 atoms.", "The crystal comes out as a metal with its U, which suits insulators: a U favours moments, and an order of charges or orbitals that would open a gap can be missed."]}, "run_times": {"this_property": ["r²SCAN+U relaxation in a fixed cell, 11 runs (36 atoms, 6×6×6 k-mesh, spin-polarised): from 9.2 min to 15 min (both of those: 8 steps) on 16 vCPUs (AMD EPYC), summing to 2.1 h."]}}